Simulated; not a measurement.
{"formula": "PmBr2F", "space_group": "R3m", "property": "refractive index and optical absorption", "method": {"name": "r²SCAN+rVV10 by independent particles, moved to HSE06's gap, without excitons, local fields, phonons or spin–orbit coupling", "program": "our DFT code", "known_error": "We have no test with 4f electrons held in the core, and in our tests on 54 other crystals with direct gaps over 1.2 eV, it missed the refractive index measured below the gap by 3% on average."}, "notes": ["Local fields would lower the index and the absorption most for light polarised perpendicular to its layers. In our tests on four layered semiconductors, that index less the one within the layers was 0.2 to 0.6 too high, so a large birefringence may be half the real one, and a small one many times too small or of the wrong sign. The 4f electrons of Pm are held in the core, so every transition from or to them is missing, and the real crystal can absorb light below these onsets.", "The onsets rest on HSE06's gap, which is too narrow in such halides, and leave out excitons, which lower a real edge and so take back part of that error. In our tests on five, that gap lay from 1.5 eV under the measured edge of absorption to 0.3 above it.", "The remaining notes are on the crystal's structure and ground state.", "Pm is calculated as trivalent, with its 4f electrons held in the core, so their moment and levels are left out. Its PAW file is pslibrary's, regenerated with an added f projector that was set by agreement with VASP.", "The gap in r²SCAN+rVV10 is usually too narrow, but the 4f levels that are left out, above all Pr's and Tb's, can really lie inside a wide gap, and make the real one narrower still."], "structure": {"cell": {"a": 4.073, "c": 21.024}, "sites": [["Pm", "3a", 0, 0, 0], ["Br", "3a", 0, 0, 0.2408], ["Br", "3a", 0, 0, 0.4259], ["F", "3a", 0, 0, 0.6666]], "relaxed_in": "r²SCAN+rVV10", "starting_structure": "a calculated one from the Alexandria database"}, "values": {"refractive_index_at_long_wavelengths": 1.9, "electronic_permittivity": 3.61, "refractive_index_at_589_nm": 1.94, "refractive_index_at_589_nm_by_polarisation": {"across c": 1.94, "along c": 1.93}, "birefringence_at_long_wavelengths": 0.01, "birefringence_at_589_nm": 0.011, "abbe_number": 32, "onset_of_direct_absorption_at_1_per_μm_eV": 5.12, "onset_above_band_gap_eV": 0.33, "onset_of_direct_absorption_at_10_per_μm_eV": 6.14, "direct_absorption_at_589_nm_per_μm": 0, "efficiency_of_an_ideal_solar_cell_0.5_μm_thick_by_direct_absorption_percent": 0.0}, "ground_state": {"method": "r²SCAN+rVV10", "program": "our DFT code", "energy_above_hull_meV_per_atom": 0, "magnetic_order_without_4f_moments": "none"}, "notes_on_the_results": {"notes": ["Every transition is moved up by 0.71 eV, which makes the least direct gap 4.94 eV, as in HSE06. The band gap in HSE06 is 4.79 eV, and without phonons nothing is absorbed between the two.", "The transition across r²SCAN+rVV10's least direct gap, at Γ, is weak: its Kane energy 2|p|²/m is 0.32 eV, as a mean over polarisations (0.00 across c and 0.96 along c). The first transition at that point whose mean Kane energy is 1 eV or more lies 0.23 eV higher.", "Some polarisation reaches 1 per μm at 5.01 eV, and at 5.12 eV all of them do, a spread of 0.11 eV. By axis, it is first reached at 5.12 eV across c and 5.01 eV along c.", "Up to 12 eV, the mean ε₂, smoothed by 0.1 eV, has peaks of 8.5 at 7.5 eV and 3.2 at 10.5 eV.", "The remaining notes are on the crystal's structure and ground state.", "The crystal's relaxation began in space group Cm with 4 atoms in the primitive cell, and ended within 0.03 Å of the higher symmetry of space group R3m."]}, "run_times": {"this_property": ["Our DFT code, HSE06 single point with band energies (4 atoms, 64 k-points, bands at 1 k-point): 26 s on 16 vCPUs (Intel Xeon).", "Our DFT code, r²SCAN+rVV10 single point with independent-particle optics (4 atoms, 192 k-points, 48-point k-mesh for the optics, 41 bands, k·p interpolation between the k-points): 42 s on 4 vCPUs (Intel Xeon).", "Our DFT code, r²SCAN+rVV10 single point with independent-particle optics (4 atoms, 192 k-points, 1 k-point for the optics, 15 empty bands): 24 s on 4 vCPUs (Intel Xeon).", "Together these used 11 vCPU-minutes."]}}